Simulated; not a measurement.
{"formula": "K2SiS3", "space_group": "C2/m", "property": "refractive index and optical absorption", "method": {"name": "r²SCAN+rVV10 by independent particles, moved to HSE06's gap, without excitons, local fields, phonons or spin–orbit coupling", "program": "dft", "known_error": "In our tests on 54 crystals with direct gaps over 1.2 eV, it missed the refractive index measured below the gap by 3% on average, while Abbe numbers were about a quarter too high, and absorption near the edge was often only half the measured."}, "notes": ["The onsets share the error of HSE06's gap. In our tests on 150 semiconductors to which it gave 1 to 4 eV, HSE06 missed the measured gap by 0.3 eV on average, and was up to about 1 eV too narrow in ionic ones.", "Coordinates of k are in the reciprocal axes of the conventional cell.", "The remaining notes are on the crystal's structure and ground state.", "The gap in r²SCAN+rVV10 is typically 20 to 30% too narrow, by our tests."], "structure": {"cell": {"a": 12.833, "b": 6.613, "c": 9.18, "beta": 125.23}, "sites": [["K", "4i", 0.0824, 0, 0.3657], ["K", "4i", 0.3101, 0, 0.1884], ["Si", "4i", 0.3807, 0, 0.8168], ["S", "4g", 0, 0.2551, 0], ["S", "4i", 0.2039, 0, 0.7763], ["S", "4i", 0.3845, 0, 0.5942]], "relaxed_in": "r²SCAN+rVV10", "starting_structure": "a calculated one, made by putting other elements into a structure from the Materials Project or the Crystallography Open Database and relaxing it with the learned potential PET-OMat"}, "values": {"refractive_index_at_long_wavelengths": 1.91, "electronic_permittivity": 3.66, "refractive_index_at_589_nm": 1.96, "refractive_index_at_589_nm_by_polarisation": {"along b": 1.9, "perpendicular to the bc plane": 1.99, "along c": 2.0}, "birefringence_at_long_wavelengths": 0.087, "birefringence_at_589_nm": 0.101, "abbe_number": 25, "onset_of_direct_absorption_at_1_per_μm_eV": 4.41, "onset_above_band_gap_eV": 0.64, "onset_of_direct_absorption_at_10_per_μm_eV": 4.98, "direct_absorption_at_589_nm_per_μm": 0, "efficiency_of_an_ideal_solar_cell_0.5_μm_thick_by_direct_absorption_percent": 0.0}, "ground_state": {"method": "r²SCAN+rVV10", "program": "dft", "energy_above_hull_meV_per_atom": 0, "magnetic_order": "none"}, "notes_on_the_results": {"notes": ["Every transition is moved up by 0.70 eV, which makes the least direct gap 3.87 eV, as in HSE06. The band gap in HSE06 is 3.78 eV, and without phonons nothing is absorbed between the two.", "The transition across r²SCAN+rVV10's least direct gap, at the zone-boundary point k = (1, 0, −0.5), is forbidden or nearly so: its Kane energy 2|p|²/m is under 0.01 eV. The first transition at that point whose mean Kane energy is 1 eV or more lies 1.18 eV higher.", "Direct absorption that is under 1 per μm, but can still matter in a thick piece, begins at the least direct gap of 3.87 eV.", "Some polarisation reaches 1 per μm at 4.29 eV, and at 4.67 eV all of them do, a spread of 0.38 eV. The first polarisation lies at 13° from c and the last at 55° from a, 83° apart.", "Up to 11 eV, the mean ε₂, smoothed by 0.1 eV, has a peak of 7.8 at 8.8 eV."]}, "run_times": {"this_property": ["HSE06 single point with band energies (12 atoms, 18 k-points, bands at 4 k-points): 10 s on 16 vCPUs (AMD EPYC).", "r²SCAN+rVV10 single point with independent-particle optics (12 atoms, 60 k-points, 98 bands, k·p interpolation between the k-points): 87 s on 4 vCPUs (Intel Xeon).", "r²SCAN+rVV10 single point with independent-particle optics (12 atoms, 60 k-points, 1 k-point for the optics, 26 empty bands): 54 s on 4 vCPUs (Intel Xeon).", "Together these used 12 vCPU-minutes."]}}